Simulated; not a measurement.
{"formula": "Mg2Rh", "space_group": "I4/mmm", "property": "phonon spectrum", "method": {"name": "harmonic phonons by finite displacements in r²SCAN", "program": "The DFT code for the forces and phonopy 4.13 for the interpolation, with our own scripts for the force constants and sums", "known_error": "In our tests on crystals that r²SCAN makes metals without moments, the entropy at 298 K was typically 2% from the measured one and at worst 13% too low (13 crystals), the highest optical frequency at Γ, without any longitudinal shift, typically 4% and at worst 14% (14), and the zone's boundary wasn't tested."}, "notes": ["The force constants are from frozen waves at 13 distinct wavevectors, on a superlattice that is at least 12 Å across.", "The electrons are smeared by 0.15 eV, which weakens any anomaly that comes from the Fermi surface.", "The sums over the modes are given whether or not the crystal survives to each temperature, and leave out anharmonicity, thermal expansion and the electrons' part.", "The k-points can move a metal's low modes far: in our tests a denser mesh raised one by half in one metal, and made a large imaginary one real in another.", "An instability that the Fermi surface causes between the calculated wavevectors could be missed, as could a weak one to a uniform strain.", "The Debye temperature is that of a Debye spectrum with the same mean frequency, and can lie far from the usual one, which rests on the sound waves.", "The dispersion's lines are in the reciprocal axes of the conventional cell, and run from Γ up to the wave that doubles the primitive cell. A point with * is interpolated, which is least sure for the lowest branches, and can make a real mode imaginary.", "Wavevectors q are in the reciprocal axes of the conventional cell."], "values": {"has_imaginary_modes": false, "highest_frequency_cm-1": 336, "optical_frequencies_at_gamma_cm-1": [197, 237, 237, 248, 248, 336], "frequencies_at_zone_boundary_cm-1": {"q = (0, 0, 1)": [62, 90, 90, 193, 193, 270, 270, 279, 285], "q = (1/2, 0, 1/2)": [87, 130, 154, 198, 219, 225, 266, 313, 321], "q = (1/2, 1/2, 0)": [113, 125, 142, 219, 258, 274, 295, 302, 314]}, "dispersion_cm-1": {"(ζ, 0, 0)": {"ζ = 0": [0, 0, 0, 197, 237, 237, 248, 248, 336], "ζ = 1/4*": [86, 94, 115, 174, 231, 239, 255, 278, 322], "ζ = 1/2": [81, 127, 154, 208, 218, 225, 271, 294, 332], "ζ = 3/4*": [30, 107, 118, 199, 236, 255, 264, 270, 312], "ζ = 1": [62, 90, 90, 193, 193, 270, 270, 279, 285]}, "(ζ, ζ, 0)": {"ζ = 0": [0, 0, 0, 197, 237, 237, 248, 248, 336], "ζ = 1/8*": [50, 63, 100, 180, 239, 242, 256, 257, 327], "ζ = 1/4": [88, 101, 147, 176, 255, 258, 260, 276, 315], "ζ = 3/8*": [107, 118, 144, 204, 258, 268, 290, 295, 310], "ζ = 1/2": [113, 125, 142, 219, 258, 274, 295, 302, 314]}, "(0, 0, ζ)": {"ζ = 0": [0, 0, 0, 197, 237, 237, 248, 248, 336], "ζ = 1/4*": [29, 30, 30, 204, 228, 228, 255, 255, 333], "ζ = 1/2": [50, 58, 58, 213, 213, 225, 263, 263, 323], "ζ = 3/4*": [60, 80, 80, 199, 199, 253, 268, 268, 306], "ζ = 1": [62, 90, 90, 193, 193, 270, 270, 279, 285]}}, "density_of_states": {"bin_width_cm-1": 20, "percent_of_modes": [0, 1, 2, 3, 6, 8, 7, 6, 1, 3, 8, 10, 12, 10, 9, 11, 3]}, "mean_frequency_cm-1": 210, "mean_frequency_by_element_cm-1": {"Mg": 249, "Rh": 132}, "debye_temperature_of_the_mean_frequency_K": 403, "widest_gap_cm-1": 18, "branch_groups": [{"branches": 3, "range_cm-1": [0, 154], "kinetic_energy_percent": {"Rh": 85, "Mg": 15}}, {"branches": 6, "range_cm-1": [172, 336], "kinetic_energy_percent": {"Mg": 93}}], "zero_point_energy_meV_per_atom": 39.0, "vibrational_free_energy_meV_per_atom": {"50 K": 39, "100 K": 36, "200 K": 22, "298 K": -3, "600 K": -120, "1000 K": -334}, "vibrational_entropy_J_per_K_mol_atoms": {"50 K": 2.2, "100 K": 8.0, "200 K": 19.7, "298 K": 28.3, "600 K": 44.9, "1000 K": 57.4}, "isochoric_heat_capacity_J_per_K_mol_atoms": {"50 K": 4.7, "100 K": 12.7, "200 K": 20.4, "298 K": 22.7, "600 K": 24.4, "1000 K": 24.7}, "isochoric_specific_heat_at_298_K_J_per_g_K": 0.449, "mean_on_site_force_constant_N_per_m": {"Mg": 93, "Rh": 127}, "rms_displacement_along_one_axis_at_298_K_Å": {"Mg": 0.094, "Rh": 0.089}, "rms_displacement_along_one_axis_at_0_K_Å": {"Mg": 0.056, "Rh": 0.039}, "rms_displacement_by_axis_at_298_K_Å": {"Mg": {"c": 0.101, "perpendicular to c": 0.091}, "Rh": {"c": 0.113, "perpendicular to c": 0.074}}}, "structure": {"cell": {"a": 3.184, "c": 9.988}, "sites": [["Mg", "4e", 0, 0, 0.3563], ["Rh", "2a", 0, 0, 0]], "relaxed_in": "r²SCAN", "starting_structure": "a calculated one from the Materials Project"}, "ground_state": {"method": "r²SCAN", "program": "dft", "energy_above_hull_meV_per_atom": 0, "magnetic_order": "none"}, "notes_on_the_results": {"notes": ["The zone's boundary is listed only where a wave doubles the cell. The softest mode there has 86% of its kinetic energy on Rh and 14% on Mg, and moves the atoms mostly along c. Rh moves furthest."]}, "run_times": {"this_property": ["r²SCAN single point (3 atoms, 4,096 k-points): 12 s on 4 vCPUs (AMD EPYC).", "r²SCAN single point, 35 runs: from 18 s (3 atoms, 4,096 k-points) to 1.7 min (12 atoms, 1,024 k-points) on 16 vCPUs (AMD EPYC), summing to 39 min.", "phonopy, phonon spectrum and thermal properties from given force constants (3 atoms): 2 s on 4 vCPUs (AMD EPYC).", "phonopy, phonon density of states from given force constants (3 atoms): 1 s on 4 vCPUs (AMD EPYC).", "phonopy, phonon dispersion from given force constants (3 atoms): 1 s on 4 vCPUs (AMD EPYC).", "Together these used 10 vCPU-hours."]}}